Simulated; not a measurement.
{"formula": "La5Ga5Al2", "space_group": "C2/m", "property": "relaxed structure and formation energy", "method": {"name": "r²SCAN", "program": "dft", "known_error": "On alloys and other crystals with few anions or none in our tests, it missed measured formation enthalpies by 0.05 eV per atom and volumes by 1.5% on average. Its competing phases and elements may have used any of our builds. Put on one zero, their energies agreed within 0.13 meV per atom in nine of ten, but about one magnetic run in fifty ended in another state."}, "notes": ["A learned potential took the relaxation's first steps, and DFT finished it. No distortion of lower symmetry was looked for, except any that an order of spins or orbitals brings, so the crystal may be unstable against one.", "The hull is built from a list of measured and predicted phases of these elements, in the same method. Most of those were relaxed by a learned potential and then loosely by DFT, which in a few left the potential's cell as it was.", "The states at the Fermi level are averaged over about 0.1 eV.", "A label such as La1 counts that element's sites, in the structure's order.", "The formation energy is relative to double hcp La, α-Ga and fcc Al.", "Our list of phases has no other structure of this formula, so none was compared."], "values": {"formation_energy_eV_per_atom": -0.607, "energy_above_hull_meV_per_atom": 84, "cohesive_energy_eV_per_atom": 4.03, "band_gap_eV": 0.0, "states_at_fermi_level_per_eV_per_atom": 0.58, "unenhanced_sommerfeld_coefficient_mJ_per_K2_per_mol_of_atoms": 1.36, "density_g_per_cm3": 5.81, "volume_Å3_per_atom": 26.12, "magnetic_order": "none", "dimensions_of_bonding": 3, "is_polar": false, "nearest_neighbours_Å": {"Ga–Al": 2.53, "Ga–Ga": 2.58, "La–Ga": 3.16, "La–La": 3.19, "La–Al": 3.24}, "neighbours": {"La1": "4 Al at 3.26 Å and 6 Ga (4 at 3.26 and 2 at 3.43 Å)", "La2": "1 La at 3.19 Å, 7 Ga (2 at 3.21, 3 at 3.34 and 2 at 3.39 Å) and 3 Al (1 at 3.24 and 2 at 3.32 Å)", "La3": "7 Ga at 3.16 to 3.63 Å, 1 La at 3.19 Å and 1 Al at 3.28 Å", "Ga1": "2 Ga at 2.58 Å (180° apart) and 8 La (4 at 3.34 and 4 at 3.63 Å)", "Ga2": "2 Al at 2.53 Å, 1 Ga at 2.58 Å and 6 La at 3.21 to 3.43 Å", "Ga3": "1 Al at 2.55 Å and 7 La at 3.16 to 3.39 Å", "Al": "3 Ga (2 at 2.53 and 1 at 2.55 Å) and 6 La at 3.24 to 3.32 Å"}, "lowest_mixture_of_other_formulas": [{"formula": "LaGa", "space_group": "Cmcm", "share_of_atoms": 0.5, "formation_energy_eV_per_atom": -0.69, "structure_is_from": "the Materials Project"}, {"formula": "LaGaAl", "space_group": "P-6m2", "share_of_atoms": 0.5, "formation_energy_eV_per_atom": -0.691, "structure_is_by_analogy": true}], "energy_above_that_mixture_meV_per_atom": 84}, "structure": {"cell": {"a": 15.601, "b": 4.263, "c": 11.483, "beta": 124.84}, "sites": [["La", "2a", 0, 0, 0], ["La", "4i", 0.3054, 0, 0.4059], ["La", "4i", 0.3704, 0, 0.1881], ["Ga", "2c", 0, 0, 0.5], ["Ga", "4i", 0.0681, 0, 0.3416], ["Ga", "4i", 0.3084, 0, 0.874], ["Al", "4i", 0.3931, 0, 0.739]], "relaxed_in": "r²SCAN", "before_relaxation": {"source": "a calculated one from the Alexandria database", "space_group": "C2/m", "cell": {"a": 15.669, "b": 4.279, "c": 11.554, "beta": 125.8}, "sites": [["La", "2a", 0, 0, 0], ["La", "4i", 0.3053, 0, 0.407], ["La", "4i", 0.3717, 0, 0.1903], ["Ga", "2c", 0, 0, 0.5], ["Ga", "4i", 0.0687, 0, 0.3406], ["Ga", "4i", 0.3073, 0, 0.8749], ["Al", "4i", 0.3937, 0, 0.7414]]}}, "notes_on_the_results": {"notes": ["No lower state came from starting with parallel or opposed spins."]}, "run_times": {"relaxation_and_ground_state": ["The learned potential PET-MAD, first guess at the structure, which DFT may not use (12 atoms): 14 s on 4 vCPUs (AMD EPYC).", "r²SCAN single point, 2 runs (12 atoms): 21 s (36 k-points, spin-polarised) and 29 s (108 k-points, light settings) on 4 vCPUs (Intel Xeon).", "r²SCAN single point, 10 runs: from 4 s (12 atoms, 160 k-points, light settings) to 20 s (24 atoms, 80 k-points, spin-polarised, light settings) on 16 vCPUs, summing to 1.9 min.", "r²SCAN relaxation, 2 runs (12 atoms, 135 k-points): 7 s (2 steps) and 22 s (8 steps) on 16 vCPUs (AMD EPYC).", "r²SCAN single point with band energies (12 atoms, 144 k-points, bands at 232 k-points): 14 s on 16 vCPUs (AMD EPYC).", "Together these used 46 vCPU-minutes."]}}